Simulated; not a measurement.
{"formula": "NaAgRhCl6", "space_group": "P-31c", "property": "orbital make-up of the electronic states", "method": {"name": "r²SCAN, with Löwdin's projections of the states", "program": "our DFT code", "known_error": "In our tests on 61 crystals, our DFT code and VASP agreed within 0.05 eV on a centre and 1 point on a share nine times in ten, but another choice of orbitals often changes a share by 10 to 60% of itself, and typically moves a centre by 0.1 eV, or by 0.3 for an early metal's d and 0.7 for a metal's p."}, "notes": ["Our DFT code projects the states on free atoms' orbitals, made orthogonal by Löwdin's method, and our own script averages over energy, so counts and shares are approximate.", "A shell's centre is the mean energy of the middle 80% of its filled states, over all its element's atoms, and its marks are the means around their 10% and 90% points. Its count includes its share of the bonds, so a formally empty shell has one too.", "Energies are from the Fermi level, and states are counted down to −12 eV, or −17 for Cl 3p. A shell may have gaps between its marks, so its centre is a mean and needn't be a level. Weight in a distant band can pull a mark far out, and the centre too.", "Densities of states are of both spins, and are converged to about 5%, except beside narrow peaks and in dips. Those at the Fermi level are averaged over about 0.1 eV, so beside a steep edge they take in its tail.", "The rest of the states lies in shells that aren't named, such as most elements' outer s, or in no orbital, as between the atoms. Most metals' empty p shells aren't projected on, so their neighbours' counts and shares take in part of that weight.", "The remaining notes are on the crystal's structure and ground state.", "Without a U, r²SCAN can turn an insulating oxide or halide with moments into a metal.", "r²SCAN can give a metal moments that are too large, or that the real one lacks, and can choose the wrong order."], "caution": "The crystal's structure or ground state is in some doubt; see the notes after the results.", "values": {"filled_shells": {"Ag 4d": {"electrons_per_atom": 9.8, "centre_eV": -2.3, "lower_mark_eV": -3.8, "upper_mark_eV": -0.7}, "Rh 4d": {"electrons_per_atom": 7.5, "centre_eV": -2.62, "lower_mark_eV": -4.7, "upper_mark_eV": -0.2}, "Cl 3p": {"electrons_per_atom": 5.4, "centre_eV": -2.35, "lower_mark_eV": -4.5, "upper_mark_eV": -0.6}}, "states_at_the_fermi_level_per_eV_per_atom": 0.51, "mean_states_per_eV_per_atom_in_ranges_from_the_fermi_level": {"−1.5 to 0 eV": 1.2, "−0.3 to 0 eV": 1.04, "0 to 0.3 eV": 0.37, "0 to 1.5 eV": 0.075}, "shares_at_the_fermi_level_percent": {"Cl 3p": 50, "Rh 4d": 38, "Ag 4d": 10, "the rest": 1}, "states_at_the_fermi_level_per_eV_per_atom_of_its_element": {"Ag 4d": 0.47, "Rh 4d": 1.74, "Cl 3p": 0.38}}, "structure": {"cell": {"a": 6.494, "c": 11.134}, "sites": [["Na", "2c", "1/3", "2/3", 0.25], ["Ag", "2b", 0, 0, 0], ["Rh", "2d", "2/3", "1/3", 0.25], ["Cl", "12i", 0.0419, 0.3731, 0.6268]], "relaxed_in": "r²SCAN", "starting_structure": "a calculated one from the Alexandria database"}, "ground_state": {"method": "r²SCAN", "program": "our DFT code", "energy_above_hull_meV_per_atom": 60, "magnetic_order": "ferromagnetic"}, "notes_on_the_results": {"notes": ["Within 1.5 eV of the Fermi level the density of states, per eV and atom and averaged over about 0.1 eV, is highest (1.41) at −1.40 eV. It stays above half of that from −2.98 to −0.08 eV, which reaches beyond those 1.5 eV. Unaveraged, it is under 0.002, as in a gap or a very light band, from about +0.23 to +1.63 eV.", "The remaining notes are on the crystal's structure and ground state.", "The Rh ions lie on a symmetry axis and, by a rough count from the net moment, may have their d level partly filled. Uniform strains that split it led to no clearly lower state, but no run started from a Jahn–Teller distortion that alternates from ion to ion. So r²SCAN could have missed a gap that needs such a distortion, or an order of the orbitals or charges.", "The ground state leaves out spin–orbit coupling, which is strong on Rh, and can change or remove the moments, and with them the order and any gap."]}, "run_times": {"this_property": ["Our DFT code, r²SCAN single point with density of states (18 atoms, 196 k-points, 864-point k-mesh for the density of states, spin-polarised): 1.9 min on 16 vCPUs (Intel Xeon)."]}}